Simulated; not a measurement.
{"series": "Responses to fields and strains: Hf0.5Zr0.5O2 with 2n Ga on cation sites and n anion vacancies, in a cell of 32 formula units, as a (001) film at 0% strain", "what_changes": "the number n", "about": "These values are gathered from the members' own records, and the series may have further members that aren't given here. A pair of members is compared in the methods that have both. The methods disagree on it if two put it in opposite orders, each by more than any stated margin, and it's otherwise too close to tell if one is within that margin. Signs are counted likewise. A percentage is null where the mean size is within the margin. Agreement between methods doesn't show that they're right.", "quantities": [{"quantity": "the polar phase's static permittivity normal to the film", "methods_and_checks": ["DFT, for one domain at 0 K, from structures that the learned potential PET-MAD proposed. Each functional has its own relaxations. Against measurements, the static permittivity of stress-free cells in r²SCAN+rVV10 had errors of −31 to +145% (8 values) in HfO2 and its alloys and −11 to +27% (6 values) in ZrO2 and its alloys."], "members": [{"member": "n = 0 (Hf16Zr16O64)", "r²SCAN+rVV10": 23.8, "r²SCAN": 24.6, "PBEsol": 24.6, "LDA": 23.0}, {"member": "n = 1 (Hf15Zr15Ga2O63)", "r²SCAN+rVV10": 28.0, "r²SCAN": 28.7, "PBEsol": 28.9, "LDA": 28.1}, {"member": "n = 2 (Hf14Zr14Ga4O62)", "note": "In r²SCAN the polar cell lies 25% of the way from the pure phase to the tetragonal phase, so its piezoelectric constants can be far from an undistorted one's.", "r²SCAN+rVV10": 27.0, "r²SCAN": 27.5, "PBEsol": 28.8, "LDA": 30.2}], "agreement": {"margin": 0.3, "all methods": {"on_each_member's_sign": {"agree": 3, "disagree": 0}, "on_each_pair's_order": {"agree": 2, "disagree": 1}}, "r²SCAN against r²SCAN+rVV10": {"on_each_member's_sign": {"agree": 3, "disagree": 0}, "on_each_pair's_order": {"agree": 3, "disagree": 0}, "mean_difference": 0.667, "mean_absolute_difference_as_percent_of_the_mean_size": 2.5, "mean_absolute_difference_in_changes_between_members_as_percent_of_their_mean_size": 7.1}, "PBEsol against r²SCAN+rVV10": {"on_each_member's_sign": {"agree": 3, "disagree": 0}, "on_each_pair's_order": {"agree": 2, "disagree": 0, "too_close_to_tell": 1}, "mean_difference": 1.17, "mean_absolute_difference_as_percent_of_the_mean_size": 4.4, "mean_absolute_difference_in_changes_between_members_as_percent_of_their_mean_size": 23.8}, "LDA against r²SCAN+rVV10": {"on_each_member's_sign": {"agree": 3, "disagree": 0}, "on_each_pair's_order": {"agree": 2, "disagree": 1}, "mean_difference": 0.833, "mean_absolute_difference_as_percent_of_the_mean_size": 5.2, "mean_absolute_difference_in_changes_between_members_as_percent_of_their_mean_size": 95.2}}}, {"quantity": "the polar phase's e33, in C/m²", "methods_and_checks": ["DFT, for one domain at 0 K, from structures that the learned potential PET-MAD proposed. Each functional has its own relaxations. Signs are for an axis along the polarisation, as counted from the fluorite structure. This quantity wasn't checked against measurements in HfO2 or ZrO2."], "members": [{"member": "n = 0 (Hf16Zr16O64)", "r²SCAN+rVV10": -1.52, "r²SCAN": -1.38, "PBEsol": -1.44, "LDA": -1.61}, {"member": "n = 1 (Hf15Zr15Ga2O63)", "r²SCAN+rVV10": -1.23, "r²SCAN": -1.13, "PBEsol": -1.17, "LDA": -1.22}, {"member": "n = 2 (Hf14Zr14Ga4O62)", "note": "In r²SCAN the polar cell lies 25% of the way from the pure phase to the tetragonal phase, so its piezoelectric constants can be far from an undistorted one's.", "r²SCAN": -1.24, "PBEsol": -1.29, "LDA": -1.49}]}, {"quantity": "the polar phase's d33 with its plane clamped, in pm/V", "methods_and_checks": ["DFT, for one domain at 0 K, from structures that the learned potential PET-MAD proposed. Each functional has its own relaxations. Signs are for an axis along the polarisation, as counted from the fluorite structure. This quantity wasn't checked against measurements in HfO2 or ZrO2."], "members": [{"member": "n = 0 (Hf16Zr16O64)", "r²SCAN+rVV10": -3.88, "r²SCAN": -3.49, "PBEsol": -3.83, "LDA": -4.16}, {"member": "n = 1 (Hf15Zr15Ga2O63)", "r²SCAN+rVV10": -3.11, "r²SCAN": -2.9, "PBEsol": -3.1, "LDA": -3.07}, {"member": "n = 2 (Hf14Zr14Ga4O62)", "note": "In r²SCAN the polar cell lies 25% of the way from the pure phase to the tetragonal phase, so its piezoelectric constants can be far from an undistorted one's.", "r²SCAN": -3.28, "PBEsol": -3.56, "LDA": -3.98}]}, {"quantity": "the tetragonal phase's static permittivity normal to the film, with its fourfold axis in the film's plane", "methods_and_checks": ["DFT, for one domain at 0 K, from structures that the learned potential PET-MAD proposed. Each functional has its own relaxations. Against measurements, the static permittivity of stress-free cells in r²SCAN+rVV10 had errors of −31 to +145% (8 values) in HfO2 and its alloys and −11 to +27% (6 values) in ZrO2 and its alloys."], "members": [{"member": "n = 0 (Hf16Zr16O64)", "r²SCAN+rVV10": 91.2, "r²SCAN": 117.8, "PBEsol": 100.1, "LDA": 71.7}, {"member": "n = 1 (Hf15Zr15Ga2O63)", "note": "In every method the tetragonal cell has distorted with the cell's own period, and only 46 to 72% of the Hf and Zr that could have eight bonds keep them. That can halve its permittivity.", "r²SCAN+rVV10": 71.3, "r²SCAN": 60.9, "PBEsol": 50.9, "LDA": 49.4}, {"member": "n = 2 (Hf14Zr14Ga4O62)", "note": "In every method the tetragonal cell has distorted with the cell's own period, and only 43 to 48% of the Hf and Zr that could have eight bonds keep them. That can halve its permittivity.", "r²SCAN+rVV10": 27.9, "r²SCAN": 28.3, "PBEsol": 29.5, "LDA": 30.5}], "agreement": {"margin": 0.7, "all methods": {"on_each_member's_sign": {"agree": 3, "disagree": 0}, "on_each_pair's_order": {"agree": 3, "disagree": 0}}, "r²SCAN against r²SCAN+rVV10": {"on_each_member's_sign": {"agree": 3, "disagree": 0}, "on_each_pair's_order": {"agree": 3, "disagree": 0}, "mean_difference": 5.53, "mean_absolute_difference_as_percent_of_the_mean_size": 19.6, "mean_absolute_difference_in_changes_between_members_as_percent_of_their_mean_size": 58.5}, "PBEsol against r²SCAN+rVV10": {"on_each_member's_sign": {"agree": 3, "disagree": 0}, "on_each_pair's_order": {"agree": 3, "disagree": 0}, "mean_difference": -3.3, "mean_absolute_difference_as_percent_of_the_mean_size": 16.2, "mean_absolute_difference_in_changes_between_members_as_percent_of_their_mean_size": 46.3}, "LDA against r²SCAN+rVV10": {"on_each_member's_sign": {"agree": 3, "disagree": 0}, "on_each_pair's_order": {"agree": 3, "disagree": 0}, "mean_difference": -12.9, "mean_absolute_difference_as_percent_of_the_mean_size": 23.1, "mean_absolute_difference_in_changes_between_members_as_percent_of_their_mean_size": 38.7}}}, {"quantity": "the monoclinic phase's static permittivity normal to the film, with its long axis (when stress-free) along the film's normal and its twofold axis in the film's plane", "methods_and_checks": ["DFT, for one domain at 0 K, from structures that the learned potential PET-MAD proposed. Each functional has its own relaxations. Against measurements, the static permittivity of stress-free cells in r²SCAN+rVV10 had errors of −31 to +145% (8 values) in HfO2 and its alloys and −11 to +27% (6 values) in ZrO2 and its alloys."], "members": [{"member": "n = 0 (Hf16Zr16O64)", "r²SCAN+rVV10": 15.4, "r²SCAN": 15.8, "PBEsol": 16.1, "LDA": 15.2}, {"member": "n = 1 (Hf15Zr15Ga2O63)", "r²SCAN+rVV10": 15.9, "r²SCAN": 16.1, "PBEsol": 16.5, "LDA": 15.7}, {"member": "n = 2 (Hf14Zr14Ga4O62)", "r²SCAN+rVV10": 15.8, "PBEsol": 16.5, "LDA": 15.6}], "agreement": {"margin": 0.2, "all methods": {"on_each_member's_sign": {"agree": 3, "disagree": 0}, "on_each_pair's_order": {"agree": 2, "disagree": 0, "too_close_to_tell": 1}}, "PBEsol against r²SCAN+rVV10": {"on_each_member's_sign": {"agree": 3, "disagree": 0}, "on_each_pair's_order": {"agree": 2, "disagree": 0, "too_close_to_tell": 1}, "mean_difference": 0.667, "mean_absolute_difference_as_percent_of_the_mean_size": 4.2, "mean_absolute_difference_in_changes_between_members_as_percent_of_their_mean_size": 20.0}, "LDA against r²SCAN+rVV10": {"on_each_member's_sign": {"agree": 3, "disagree": 0}, "on_each_pair's_order": {"agree": 2, "disagree": 0, "too_close_to_tell": 1}, "mean_difference": -0.2, "mean_absolute_difference_as_percent_of_the_mean_size": 1.3, "mean_absolute_difference_in_changes_between_members_as_percent_of_their_mean_size": 0.0}, "r²SCAN against r²SCAN+rVV10": {"on_each_member's_sign": {"agree": 2, "disagree": 0}, "on_each_pair's_order": {"agree": 1, "disagree": 0}, "mean_difference": 0.3, "mean_absolute_difference_as_percent_of_the_mean_size": 1.9, "mean_absolute_difference_in_changes_between_members_as_percent_of_their_mean_size": 40.0}}}]}